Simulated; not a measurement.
{"formula": "HfI4", "space_group": "C2/c", "property": "point defect", "of": {"defect": "Sc on Hf's site"}, "method": {"name": "DD-RSH-CAM supercell at one k-point, with the atoms held where r²SCAN+rVV10 left them after a search in PBEsol, and corrected for its size", "program": "VASP 6.6.1, with our DFT code for the band gap and the permittivities, and pydefect 0.10.1 for the correction", "known_error": "Four deep acceptors' levels were 0.4 to 1.2 eV deeper than measured."}, "notes": ["Charges from +1 to −1 were calculated, in a supercell of 60 atoms whose images lie 11.8 Å apart. There, at one mean-value k-point, away from Γ, VASP relaxed nine defect structures with PBEsol, and then, with r²SCAN+rVV10, the best at each charge that the defect held. A relaxation stops, often at its first step in the second functional, once it is predicted to gain under 4 meV more in the first or 8 meV in the second, and that gain is counted. One that runs out of steps may have up to 50 meV left. The size correction (after Kumagai and Oba) uses a static permittivity of 5.5 to 9.0 by axis.", "Where Sc has a partly filled d or f shell, its levels are less sure, since its structures and spins come from semilocal functionals, and a hybrid too can misplace such a shell.", "This Sc has no valence electron left to give once the defect's charge is −1, so at +1 the further holes are on the host's atoms. Only the nearest neighbours are listed, so longer bonds may be left out.", "The remaining notes are on the crystal's structure and ground state.", "The gap of a halide in r²SCAN+rVV10 is typically 25 to 35% too narrow, by our tests.", "With spin–orbit coupling a gap in r²SCAN+rVV10 is usually too narrow, so it needn't be nearer the real one than the gap without."], "caution": "Some of these results are doubtful; see the notes after them.", "structure": {"cell": {"a": 11.801, "b": 11.813, "c": 12.918, "beta": 116.36}, "sites": [["Hf", "8f", 0.0772, 0.1385, 0.1248], ["I", "8f", 0.0535, 0.3658, 0.115], ["I", "8f", 0.0633, 0.1161, 0.6201], ["I", "8f", 0.1742, 0.1172, 0.37], ["I", "8f", 0.1898, 0.3759, 0.8645]], "relaxed_in": "r²SCAN+rVV10", "starting_structure": "a measured one from the Crystallography Open Database"}, "values": {"host_band_gap_eV": 3.58, "stable_charges": [1, 0, -1], "further_charges_may_be_stable": true, "transition_levels": [{"charges": "+1/0", "above_valence_band_eV": 0.62, "below_conduction_band_eV": 2.96}, {"charges": "0/-1", "above_valence_band_eV": 1.18, "below_conduction_band_eV": 2.4}]}, "ground_state": {"method": "r²SCAN+rVV10", "program": "our DFT code", "energy_above_hull_meV_per_atom": 0, "magnetic_order": "none"}, "notes_on_the_results": {"notes": ["VASP then ran DD-RSH-CAM on four of the defect's structures and on the perfect cell, with the atoms held. Those are the states that were stable in r²SCAN or might become so, with any other spin that lay lowest in PBEsol but that neither of the two could hold, and the hybrid hasn't tested any other charge. The valence-band top is the perfect cell's highest level, moved by r²SCAN's step from its k-point to the true top, and the gap of 3.6 eV is DD-RSH-CAM's by our DFT code. These values leave out spin–orbit coupling, which narrows the ground state's gap by 0.28 eV. DD-RSH-CAM's share of exact exchange falls from 100% at short range to 21% at long range, which is the inverse of the crystal's electronic permittivity, and is half way between at 0.4 Å. Where a band edge is made of d levels whose shell isn't full, DD-RSH-CAM's gap can be far too wide: by 1 to 3 eV in the monoxides from MnO to NiO (Liu et al., 2020, J. Phys.: Condens. Matter 32, 015502). In our tests it is 0.7 eV too wide in TiO₂, whose shell is empty, and in LiCoO₂, whose cobalt has no moment, it is 6.5 eV where HSE06 gives 4.2.", "As the Fermi level rises through the gap, the defect's charge goes from +1 to 0, then −1. (+1/0) lies 0.62 eV above the valence-band top and 2.96 eV below the conduction-band bottom. (0/−1) lies 1.18 eV above the valence-band top and 2.40 eV below the conduction-band bottom.", "Counting from the valence-band top, the study from r²SCAN+rVV10's energies, in HSE06's gap of 2.9 eV, has (0/−1) at 1.19 eV. That puts (0/−1) 1.68 eV below HSE06's conduction-band bottom. That study's energy at a charge of 0 isn't plain r²SCAN's, whose self-interaction tends to spread a carrier. The trapped hole's energy is taken from its orbital, as calculated in the same structure without that carrier.", "At a charge of −1, it has 6 I at 2.71 to 3.06 Å, where Hf had 6 I at 2.70 to 3.01 Å. At a charge of 0, with one unpaired electron and 92% of the atoms' spin on two I, it has 6 I at 2.82 to 2.89 Å, where Hf had 6 I at 2.70 to 3.01 Å, and lies 0.3 Å off the site. At a charge of +1, it has 6 I at 2.79 to 3.00 Å, where Hf had 6 I at 2.70 to 3.01 Å, and lies 0.6 Å off the site, and 2 I atoms have moved 0.7 to 0.8 Å off their sites, and two I have formed a bond of 2.77 Å.", "At a charge of +1, DD-RSH-CAM leaves a force of 0.7 eV/Å, net of any in the perfect cell, on an atom, so that state might gain up to some tenths of an eV by relaxing. With self-interaction taken out, the study in r²SCAN traps a hole 1.19 eV from the valence-band top, at a charge of 0. Methods can differ by half an eV or more on such a carrier, even on one structure.", "No starting structure put a second hole into the first one's distortion, so a state with two may lie lower than any here, which would deepen its level or add one.", "In the study in r²SCAN, the last hole at a charge of +1 is bound hardly more deeply, if at all, than one that traps itself in the perfect crystal, which gains 0.23 eV with its self-interaction avoided. So it may belong or pass to the host, and that charge may not be stable.", "The remaining notes are on the crystal's structure and ground state.", "The ground state's band edges weren't searched for again with spin–orbit coupling, so its gap with that may be too wide."]}, "run_times": {"this_property": ["Our DFT code, r²SCAN DFPT permittivity and Born charges with their ground state (20 atoms, 24 k-points, further k-points of its own for the field's response): 66 s on 16 vCPUs (Intel Xeon).", "Our DFT code, RPA@r²SCAN dielectric matrix at one q-point with its ground state (20 atoms, 1 k-point, 3,365 empty bands, 100 eV screening cutoff): 5.0 min on 16 vCPUs (Intel Xeon).", "Our DFT code, DD-RSH-CAM single point (20 atoms, 12 k-points): 5.2 min on 32 vCPUs (Intel Xeon).", "Our DFT code, DD-RSH-CAM's screened stand-in single point with band energies (20 atoms, 12 k-points, bands at 1 k-point): 6.8 min on 32 vCPUs (Intel Xeon).", "Our DFT code, r²SCAN single point (20 atoms, 12 k-points): 16 s on 4 vCPUs (AMD EPYC).", "Our DFT code, r²SCAN single point (20 atoms, 75 k-points): 20 s on 16 vCPUs (AMD EPYC).", "Our DFT code, r²SCAN single point with band energies, 2 runs (20 atoms): 16 s (30 k-points, bands at 4 k-points) and 37 s (12 k-points, bands at 42 k-points) on 16 vCPUs.", "Our DFT code, r²SCAN single point with band energies (20 atoms, 12 k-points, bands at 5 k-points): 25 s on 4 vCPUs (AMD EPYC).", "Our DFT code, HSE06 single point with band energies (20 atoms, 12 k-points, bands at 1 k-point): 6.4 min on 32 vCPUs (Intel Xeon).", "Our DFT code, r²SCAN DFPT Γ-point phonons, permittivity and Born charges with their ground state (20 atoms, 24 k-points, further k-points of its own for the field's response): 4.4 min on 16 vCPUs (Intel Xeon).", "pydefect, finite-size charge corrections, 19 runs: 2 to 5 s each on 4 vCPUs, summing to 55 s.", "Its runs, timed or not, include those on the perfect crystal, and the semilocal search for the defect's structures."]}}